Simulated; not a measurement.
{"formula": "YInTe2", "space_group": "R3m", "property": "spin–orbit splittings at the band edges", "method": {"name": "r²SCAN with spin–orbit coupling", "program": "dft", "known_error": "In our tests on 11 semiconductors with no atom heavier than tellurium, r²SCAN's split-off energies were typically 5% under the measured ones (in Carrier and Wei, arXiv:cond-mat/0403409), while its gaps are usually too narrow, and its spin splittings have had only one test against measurement (Sakano et al., arXiv:1205.3005)."}, "notes": ["The bands, and so the gap, were made self-consistent with spin–orbit coupling, with no atom moved."], "caution": "The crystal's structure or ground state is in some doubt; see the notes after the results.", "values": {"r²SCAN_gap_without_the_coupling_eV": 0.12, "r²SCAN_gap_with_the_coupling_eV": 0.0}, "structure": {"cell": {"a": 4.347, "c": 24.702}, "sites": [["Y", "3a", 0, 0, 0], ["In", "3a", 0, 0, 0.1684], ["Te", "3a", 0, 0, 0.4059], ["Te", "3a", 0, 0, 0.5943]], "relaxed_in": "r²SCAN+rVV10", "starting_structure": "a calculated one from the Alexandria database"}, "ground_state": {"method": "r²SCAN+rVV10", "program": "dft", "energy_above_hull_meV_per_atom": 43, "magnetic_order": "none"}, "notes_on_the_results": {"notes": ["With the coupling any gap is under 0.05 eV in this functional, so there are no band edges to tell of.", "HSE06 with the coupling keeps a gap, of 0.22 eV.", "The remaining notes are on the crystal's structure and ground state.", "Another structure of this formula, one built by analogy with a form of TlYTe₂, in space group R-3m, lies 24 meV per atom below the crystal.", "In r²SCAN+rVV10, a gap as narrow as this crystal's is often half the real one, or less."]}, "run_times": {"this_property": ["r²SCAN single point, 2 runs (4 atoms): 5 s (81 k-points) and 21 s (338 k-points) on 4 vCPUs.", "r²SCAN single point with band energies, 2 runs (4 atoms, 196 k-points): 16 s (bands at 8 k-points) and 35 s (bands at 99 k-points) on 4 vCPUs (Intel Xeon).", "r²SCAN+SOC single point with band energies (4 atoms, 108 k-points, with a search for the band edges over many further k-points): 7 s on 16 vCPUs (AMD EPYC).", "Together these used 7.0 vCPU-minutes."]}}